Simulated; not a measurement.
{"material": "amorphous Ca₀.₅Si₀.₅O₀.₉₁N₀.₃₉ on GaN", "family": "amorphous insulators on GaN and silicon carbide", "design": {"channel": "GaN", "host": "Si", "guest": "Ca", "share": 0.5, "nitrogen": 0.3}, "what": "one periodic stack of amorphous Ca₀.₅Si₀.₅O₀.₉₁N₀.₃₉ and GaN(0001), with two interfaces", "formula": "Ca27Ga120H18N144O54Si27", "method": "Quenched from the melt with the learned potential PET-MAD, and partly relaxed in r²SCAN with the channel's inner planes held. The barriers use this stack's line-up, HSE06 edges for the channel, and dielectric-dependent PBE0 edges for the vibrating glass. The channel is two mirrored halves, whose backs are capped with hydrogen and face each other across a gap.", "check_against_measurements": {"summary": "Barriers for holes were compared with 18 photoemission values from three groups, mostly of simple oxides on GaN. A change of insulator within one group's values was 0.63 eV off, against 1.03 eV for predicting no change, but among the metal oxides alone it was hardly better than predicting no change. Barriers for electrons failed the same check (1.6 eV off, no better than no change), and oxynitrides, the interface's own dipole and the other properties are unchecked.", "properties": {"barrier for holes": {"bar": "missed, with an error in a change of 0.63 eV, where 0.5 was allowed and predicting no change gives 1.03", "least_change_taken_as_resolved": "0.65 eV"}}, "failed": {"barrier for electrons": "an error in a change of 1.63 eV, against a bar of 0.50 and 1.60 for predicting no change"}}, "known_limit": "Against 12 measured cases on GaN and SiC, ten of this method's conduction edges were within about 0.8 eV, as often high as low. MgO's was about 3 eV too low, and that of an oxide of Al and Ti 1.5 eV too high. So a change in the barrier for electrons between insulators was no better than predicting none.", "caveats": ["By our own rule, a cell is partly crystallised if its cations' strongest Bragg peak is over half a perfect crystal's. Glassy ones have 0.15 to 0.4 of it, and some lie between.", "The hybrid's gaps of these glasses can miss those of real films by about 2 eV either way. Silica's is 9.9 eV against a measured 8.9 (Afanas'ev and Stesmans, 2000), and MgO's barriers on GaN are 2.3 eV for holes and 0.1 for electrons, against a measured 1.2 and 2.8 (Supardan and colleagues, 2019)."], "against_photoemission": "This very pair wasn't compared. In the check's SiO₂ on GaN, the barrier for holes is within 0.1 eV of the median of 2 series of measurements (whose values span 1.2 eV). Nitrogen moves the valence edge, and this design may miss by another amount.", "quench_ps": 13.8, "partly_crystallised": false, "strongest_bragg_peak_of_the_cations": 0.158, "barriers_ev": {"electrons": 2.059, "holes": 0.176}, "r2scan_gap_at_one_k_point_ev": 1.361, "largest_force_left_ev_angstrom": 0.344, "structure_from_learned_potential": {"lattice_angstrom": [[9.567, 5.524, 0.0], [-9.567, 5.524, 0.0], [0.0, 0.0, 48.713]], "sites_fractional": [["Ga", 0.0046, 0.5029, 0.5726], ["Ga", 0.1777, 0.8442, 0.5775], ["Ga", 0.0015, 0.0, 0.581], ["Ga", 0.1677, 0.3379, 0.5721], ["Ga", 0.3338, 0.6734, 0.5749], ["Ga", 0.3365, 0.1722, 0.574], ["Ga", 0.4924, 0.5026, 0.5774], ["Ga", 0.6706, 0.8305, 0.5792], ["Ga", 0.5109, 0.0101, 0.5775], ["Ga", 0.6694, 0.3405, 0.5744], ["Ga", 0.8397, 0.6712, 0.5738], ["Ga", 0.8338, 0.1694, 0.5758], ["N", 0.1698, 0.6764, 0.5624], ["N", 0.3419, 0.0059, 0.5626], ["N", 0.1652, 0.1665, 0.5635], ["N", 0.3338, 0.5066, 0.561], ["N", 0.5072, 0.8395, 0.565], ["N", 0.5015, 0.3417, 0.5629], ["N", 0.6665, 0.6655, 0.5638], ["N", 0.8345, 0.9996, 0.5653], ["N", 0.6707, 0.1724, 0.562], ["N", 0.8361, 0.5041, 0.5605], ["N", 0.0087, 0.8416, 0.564], ["N", 0.9982, 0.3319, 0.5613], ["Ga", 0.1674, 0.6689, 0.5224], ["Ga", 0.3346, 0.0, 0.5227], ["Ga", 0.1654, 0.165, 0.5229], ["Ga", 0.3343, 0.5013, 0.5218], ["Ga", 0.5021, 0.8349, 0.5236], ["Ga", 0.5005, 0.3352, 0.5226], ["Ga", 0.666, 0.6664, 0.5232], ["Ga", 0.8337, 0.9992, 0.5241], ["Ga", 0.667, 0.167, 0.5224], ["Ga", 0.8332, 0.5003, 0.5216], ["Ga", 0.0023, 0.8356, 0.5234], ["Ga", 0.9988, 0.3324, 0.5217], ["N", 0.0, 0.5, 0.5095], ["N", 0.1667, 0.8333, 0.5095], ["N", 0.0, 0.0, 0.5095], ["N", 0.1667, 0.3333, 0.5095], ["N", 0.3333, 0.6667, 0.5095], ["N", 0.3333, 0.1667, 0.5095], ["N", 0.5, 0.5, 0.5095], ["N", 0.6667, 0.8333, 0.5095], ["N", 0.5, 0.0, 0.5095], ["N", 0.6667, 0.3333, 0.5095], ["N", 0.8333, 0.6667, 0.5095], ["N", 0.8333, 0.1667, 0.5095], ["Ga", 0.0, 0.5, 0.4693], ["Ga", 0.1667, 0.8333, 0.4693], ["Ga", 0.0, 0.0, 0.4693], ["Ga", 0.1667, 0.3333, 0.4693], ["Ga", 0.3333, 0.6667, 0.4693], ["Ga", 0.3333, 0.1667, 0.4693], ["Ga", 0.5, 0.5, 0.4693], ["Ga", 0.6667, 0.8333, 0.4693], ["Ga", 0.5, 0.0, 0.4693], ["Ga", 0.6667, 0.3333, 0.4693], ["Ga", 0.8333, 0.6667, 0.4693], ["Ga", 0.8333, 0.1667, 0.4693], ["N", 0.1667, 0.6667, 0.4562], ["N", 0.3333, 1.0, 0.4562], ["N", 0.1667, 0.1667, 0.4562], ["N", 0.3333, 0.5, 0.4562], ["N", 0.5, 0.8333, 0.4562], ["N", 0.5, 0.3333, 0.4562], ["N", 0.6667, 0.6667, 0.4562], ["N", 0.8333, 1.0, 0.4562], ["N", 0.6667, 0.1667, 0.4562], ["N", 0.8333, 0.5, 0.4562], ["N", 0.0, 0.8333, 0.4562], ["N", 1.0, 0.3333, 0.4562], ["Ga", 0.1667, 0.6667, 0.416], ["Ga", 0.3333, 1.0, 0.416], ["Ga", 0.1667, 0.1667, 0.416], ["Ga", 0.3333, 0.5, 0.416], ["Ga", 0.5, 0.8333, 0.416], ["Ga", 0.5, 0.3333, 0.416], ["Ga", 0.6667, 0.6667, 0.416], ["Ga", 0.8333, 1.0, 0.416], ["Ga", 0.6667, 0.1667, 0.416], ["Ga", 0.8333, 0.5, 0.416], ["Ga", 0.0, 0.8333, 0.416], ["Ga", 1.0, 0.3333, 0.416], ["N", 0.0, 0.5, 0.4029], ["N", 0.1667, 0.8333, 0.4029], ["N", 0.0, 0.0, 0.4029], ["N", 0.1667, 0.3333, 0.4029], ["N", 0.3333, 0.6667, 0.4029], ["N", 0.3333, 0.1667, 0.4029], ["N", 0.5, 0.5, 0.4029], ["N", 0.6667, 0.8333, 0.4029], ["N", 0.5, 0.0, 0.4029], ["N", 0.6667, 0.3333, 0.4029], ["N", 0.8333, 0.6667, 0.4029], ["N", 0.8333, 0.1667, 0.4029], ["Ga", 0.0, 0.5, 0.3627], ["Ga", 0.1667, 0.8333, 0.3627], ["Ga", 0.0, 0.0, 0.3627], ["Ga", 0.1667, 0.3333, 0.3627], ["Ga", 0.3333, 0.6667, 0.3627], ["Ga", 0.3333, 0.1667, 0.3627], ["Ga", 0.5, 0.5, 0.3627], ["Ga", 0.6667, 0.8333, 0.3627], ["Ga", 0.5, 0.0, 0.3627], ["Ga", 0.6667, 0.3333, 0.3627], ["Ga", 0.8333, 0.6667, 0.3627], ["Ga", 0.8333, 0.1667, 0.3627], ["N", 0.1667, 0.6667, 0.3496], ["N", 0.3333, 1.0, 0.3496], ["N", 0.1667, 0.1667, 0.3496], ["N", 0.3333, 0.5, 0.3496], ["N", 0.5, 0.8333, 0.3496], ["N", 0.5, 0.3333, 0.3496], ["N", 0.6667, 0.6667, 0.3496], ["N", 0.8333, 1.0, 0.3496], ["N", 0.6667, 0.1667, 0.3496], ["N", 0.8333, 0.5, 0.3496], ["N", 0.0, 0.8333, 0.3496], ["N", 1.0, 0.3333, 0.3496], ["H", 0.3333, 1.0, 0.3286], ["H", 0.1667, 0.1667, 0.3286], ["H", 0.3333, 0.5, 0.3286], ["H", 0.5, 0.8333, 0.3286], ["H", 0.6667, 0.6667, 0.3286], ["H", 0.6667, 0.1667, 0.3286], ["H", 0.8333, 0.5, 0.3286], ["H", 0.0, 0.8333, 0.3286], ["H", 1.0, 0.3333, 0.3286], ["Ga", 0.0137, 0.4963, 0.9972], ["Ga", 0.1837, 0.8294, 0.9991], ["Ga", 0.0047, 0.996, 0.9957], ["Ga", 0.1641, 0.3274, 0.9998], ["Ga", 0.3266, 0.679, 0.0004], ["Ga", 0.3379, 0.1684, 0.0077], ["Ga", 0.4994, 0.5078, 0.0008], ["Ga", 0.6653, 0.8506, 0.0003], ["Ga", 0.5097, 0.9914, 0.9995], ["Ga", 0.6675, 0.3334, 0.001], ["Ga", 0.8353, 0.6629, 0.9983], ["Ga", 0.811, 0.1468, 0.9999], ["N", 0.1572, 0.6572, 0.0158], ["N", 0.3431, 0.0035, 0.013], ["N", 0.1669, 0.1617, 0.0129], ["N", 0.3292, 0.504, 0.0113], ["N", 0.4947, 0.8249, 0.0163], ["N", 0.5019, 0.3404, 0.0139], ["N", 0.6722, 0.676, 0.0113], ["N", 0.8448, 0.9995, 0.0135], ["N", 0.662, 0.1704, 0.0149], ["N", 0.8407, 0.4989, 0.0113], ["N", 0.0091, 0.8303, 0.0096], ["N", 0.9905, 0.3211, 0.011], ["Ga", 0.1651, 0.6648, 0.0544], ["Ga", 0.3348, 0.9982, 0.0538], ["Ga", 0.1639, 0.1654, 0.0537], ["Ga", 0.3327, 0.5015, 0.0526], ["Ga", 0.4994, 0.832, 0.0548], ["Ga", 0.5022, 0.3358, 0.0544], ["Ga", 0.6685, 0.6694, 0.0525], ["Ga", 0.8354, 0.0001, 0.0532], ["Ga", 0.6663, 0.1671, 0.0539], ["Ga", 0.8361, 0.5006, 0.0523], ["Ga", 0.0014, 0.8332, 0.0516], ["Ga", 0.9977, 0.3321, 0.0522], ["N", 0.0, 0.5, 0.0665], ["N", 0.1667, 0.8333, 0.0665], ["N", 0.0, 0.0, 0.0665], ["N", 0.1667, 0.3333, 0.0665], ["N", 0.3333, 0.6667, 0.0665], ["N", 0.3333, 0.1667, 0.0665], ["N", 0.5, 0.5, 0.0665], ["N", 0.6667, 0.8333, 0.0665], ["N", 0.5, 0.0, 0.0665], ["N", 0.6667, 0.3333, 0.0665], ["N", 0.8333, 0.6667, 0.0665], ["N", 0.8333, 0.1667, 0.0665], ["Ga", 0.0, 0.5, 0.1066], ["Ga", 0.1667, 0.8333, 0.1066], ["Ga", 0.0, 0.0, 0.1066], ["Ga", 0.1667, 0.3333, 0.1066], ["Ga", 0.3333, 0.6667, 0.1066], ["Ga", 0.3333, 0.1667, 0.1066], ["Ga", 0.5, 0.5, 0.1066], ["Ga", 0.6667, 0.8333, 0.1066], ["Ga", 0.5, 0.0, 0.1066], ["Ga", 0.6667, 0.3333, 0.1066], ["Ga", 0.8333, 0.6667, 0.1066], ["Ga", 0.8333, 0.1667, 0.1066], ["N", 0.1667, 0.6667, 0.1198], ["N", 0.3333, 1.0, 0.1198], ["N", 0.1667, 0.1667, 0.1198], ["N", 0.3333, 0.5, 0.1198], ["N", 0.5, 0.8333, 0.1198], ["N", 0.5, 0.3333, 0.1198], ["N", 0.6667, 0.6667, 0.1198], ["N", 0.8333, 1.0, 0.1198], ["N", 0.6667, 0.1667, 0.1198], ["N", 0.8333, 0.5, 0.1198], ["N", 0.0, 0.8333, 0.1198], ["N", 1.0, 0.3333, 0.1198], ["Ga", 0.1667, 0.6667, 0.1599], ["Ga", 0.3333, 1.0, 0.1599], ["Ga", 0.1667, 0.1667, 0.1599], ["Ga", 0.3333, 0.5, 0.1599], ["Ga", 0.5, 0.8333, 0.1599], ["Ga", 0.5, 0.3333, 0.1599], ["Ga", 0.6667, 0.6667, 0.1599], ["Ga", 0.8333, 1.0, 0.1599], ["Ga", 0.6667, 0.1667, 0.1599], ["Ga", 0.8333, 0.5, 0.1599], ["Ga", 0.0, 0.8333, 0.1599], ["Ga", 1.0, 0.3333, 0.1599], ["N", 0.0, 0.5, 0.1731], ["N", 0.1667, 0.8333, 0.1731], ["N", 0.0, 0.0, 0.1731], ["N", 0.1667, 0.3333, 0.1731], ["N", 0.3333, 0.6667, 0.1731], ["N", 0.3333, 0.1667, 0.1731], ["N", 0.5, 0.5, 0.1731], ["N", 0.6667, 0.8333, 0.1731], ["N", 0.5, 0.0, 0.1731], ["N", 0.6667, 0.3333, 0.1731], ["N", 0.8333, 0.6667, 0.1731], ["N", 0.8333, 0.1667, 0.1731], ["Ga", 0.0, 0.5, 0.2133], ["Ga", 0.1667, 0.8333, 0.2133], ["Ga", 0.0, 0.0, 0.2133], ["Ga", 0.1667, 0.3333, 0.2133], ["Ga", 0.3333, 0.6667, 0.2133], ["Ga", 0.3333, 0.1667, 0.2133], ["Ga", 0.5, 0.5, 0.2133], ["Ga", 0.6667, 0.8333, 0.2133], ["Ga", 0.5, 0.0, 0.2133], ["Ga", 0.6667, 0.3333, 0.2133], ["Ga", 0.8333, 0.6667, 0.2133], ["Ga", 0.8333, 0.1667, 0.2133], ["N", 0.1667, 0.6667, 0.2264], ["N", 0.3333, 1.0, 0.2264], ["N", 0.1667, 0.1667, 0.2264], ["N", 0.3333, 0.5, 0.2264], ["N", 0.5, 0.8333, 0.2264], ["N", 0.5, 0.3333, 0.2264], ["N", 0.6667, 0.6667, 0.2264], ["N", 0.8333, 1.0, 0.2264], ["N", 0.6667, 0.1667, 0.2264], ["N", 0.8333, 0.5, 0.2264], ["N", 0.0, 0.8333, 0.2264], ["N", 1.0, 0.3333, 0.2264], ["H", 0.3333, 1.0, 0.2473], ["H", 0.1667, 0.1667, 0.2473], ["H", 0.3333, 0.5, 0.2473], ["H", 0.5, 0.8333, 0.2473], ["H", 0.6667, 0.6667, 0.2473], ["H", 0.6667, 0.1667, 0.2473], ["H", 0.8333, 0.5, 0.2473], ["H", 0.0, 0.8333, 0.2473], ["H", 1.0, 0.3333, 0.2473], ["N", 0.1639, 0.5885, 0.853], ["O", 0.7988, 0.2034, 0.7179], ["Ca", 0.0231, 0.8179, 0.6459], ["O", 0.6493, 0.4764, 0.8486], ["Ca", 0.4944, 0.9681, 0.9321], ["Ca", 0.5789, 0.3027, 0.8856], ["Si", 0.1112, 0.3799, 0.9416], ["O", 0.6998, 0.0686, 0.9092], ["N", 0.8053, 0.9568, 0.716], ["O", 0.8125, 0.1678, 0.615], ["Ca", 0.7169, 0.9015, 0.668], ["Ca", 0.9054, 0.4982, 0.9277], ["N", 0.7046, 0.4298, 0.6929], ["Ca", 0.2625, 0.4487, 0.8713], ["Si", 0.962, 0.2874, 0.7086], ["O", 0.8969, 0.6472, 0.8912], ["Ca", 0.8841, 0.8109, 0.8122], ["Si", 0.1101, 0.4787, 0.8253], ["O", 0.0605, 0.8373, 0.7825], ["Ca", 0.9124, 0.5065, 0.8584], ["N", 0.379, 0.8325, 0.7809], ["Si", 0.4029, 0.3909, 0.7243], ["Si", 0.8577, 0.508, 0.62], ["N", 0.0425, 0.9276, 0.8839], ["Si", 0.4384, 0.0236, 0.8605], ["Si", 0.5103, 0.2432, 0.7635], ["N", 0.9806, 0.4316, 0.6905], ["N", 0.5833, 0.9775, 0.6915], ["O", 0.8124, 0.3377, 0.892], ["Ca", 0.6533, 0.3182, 0.8154], ["Ca", 0.2607, 0.2323, 0.8138], ["O", 0.5217, 0.504, 0.9632], ["Si", 0.135, 0.1551, 0.691], ["N", 0.3423, 0.4551, 0.7499], ["O", 0.6474, 0.3386, 0.963], ["Si", 0.2174, 0.6947, 0.945], ["O", 0.132, 0.1898, 0.7722], ["Si", 0.1839, 0.3034, 0.748], ["Ca", 0.2169, 0.7775, 0.8846], ["O", 0.2232, 0.415, 0.9161], ["Si", 0.468, 0.9652, 0.7608], ["O", 0.8889, 0.5387, 0.6526], ["Ca", 0.4343, 0.3265, 0.6467], ["N", 0.7027, 0.355, 0.6131], ["Ca", 0.8041, 0.435, 0.7378], ["O", 0.4627, 0.8878, 0.8559], ["O", 0.9639, 0.8396, 0.7363], ["O", 0.5698, 0.6369, 0.8188], ["O", 0.1655, 0.7024, 0.6686], ["O", 0.9901, 0.4969, 0.6096], ["N", 0.7975, 0.7316, 0.6889], ["N", 0.4203, 0.0788, 0.7484], ["O", 0.988, 0.9791, 0.958], ["O", 0.6387, 0.5578, 0.6503], ["O", 0.7386, 0.2539, 0.6591], ["Si", 0.2857, 0.5101, 0.6242], ["Si", 0.9554, 0.7252, 0.7597], ["Ca", 0.1835, 0.7944, 0.8146], ["O", 0.0627, 0.0331, 0.8308], ["Si", 0.8256, 0.4123, 0.6746], ["O", 0.8683, 0.6554, 0.6109], ["Si", 0.8443, 0.2137, 0.9018], ["O", 0.9203, 0.162, 0.8791], ["Ca", 0.2255, 0.6179, 0.7539], ["N", 0.9474, 0.2649, 0.9303], ["O", 0.5, 0.5957, 0.8716], ["N", 0.2365, 0.2345, 0.7196], ["O", 0.5684, 0.1677, 0.8487], ["N", 0.2392, 0.4886, 0.6587], ["O", 0.1805, 0.5729, 0.7982], ["Ca", 0.0329, 0.1952, 0.637], ["O", 0.9828, 0.7291, 0.8414], ["O", 0.6153, 0.9909, 0.7484], ["Ca", 0.1024, 0.153, 0.908], ["O", 0.3068, 0.6567, 0.6125], ["O", 0.3843, 0.0696, 0.659], ["N", 0.304, 0.8086, 0.9717], ["O", 0.9977, 0.9943, 0.6186], ["O", 0.1694, 0.3662, 0.8286], ["Ca", 0.8085, 0.0085, 0.9435], ["Si", 0.5704, 0.6466, 0.6349], ["Si", 0.887, 0.8695, 0.71], ["N", 0.6545, 0.9958, 0.9745], ["Si", 0.6722, 0.5645, 0.6842], ["O", 0.7049, 0.8049, 0.9208], ["N", 0.4422, 0.5102, 0.6163], ["O", 0.0121, 0.203, 0.6882], ["Si", 0.1579, 0.0316, 0.8585], ["N", 0.1105, 0.5225, 0.9582], ["O", 0.0416, 0.9823, 0.6928], ["Ca", 0.3986, 0.847, 0.659], ["O", 0.0117, 0.6265, 0.7478], ["N", 0.4582, 0.2928, 0.7911], ["Si", 0.3706, 0.0478, 0.626], ["Si", 0.92, 0.7705, 0.8691], ["O", 0.6713, 0.7877, 0.6173], ["N", 0.2749, 0.9808, 0.8478], ["Ca", 0.5333, 0.1514, 0.6966], ["N", 0.5287, 0.0566, 0.6171], ["Ca", 0.4159, 0.7255, 0.8217], ["Si", 0.3886, 0.573, 0.6811], ["Si", 0.6427, 0.4746, 0.9511], ["O", 0.283, 0.6004, 0.7027], ["O", 0.3421, 0.7241, 0.9225], ["O", 0.6733, 0.2864, 0.7686], ["Si", 0.6931, 0.0155, 0.7182], ["O", 0.3562, 0.174, 0.6118], ["O", 0.167, 0.3661, 0.6095], ["O", 0.7969, 0.6387, 0.7717], ["O", 0.0627, 0.3381, 0.736], ["Ca", 0.5509, 0.5266, 0.7789], ["N", 0.7735, 0.7681, 0.8563], ["O", 0.431, 0.0448, 0.8943], ["Si", 0.692, 0.2041, 0.626], ["O", 0.9364, 0.3747, 0.8244], ["N", 0.5063, 0.7021, 0.6609], ["O", 0.1051, 0.7243, 0.9287], ["Ca", 0.9608, 0.1776, 0.8354], ["O", 0.2335, 0.1992, 0.8689], ["O", 0.802, 0.6098, 0.9595], ["N", 0.4794, 0.4937, 0.6954], ["O", 0.6214, 0.4632, 0.9187], ["O", 0.2332, 0.8966, 0.6163], ["O", 0.215, 0.2027, 0.6627], ["Ca", 0.6718, 0.883, 0.8813], ["Si", 0.6228, 0.6116, 0.8497], ["Ca", 0.922, 0.7974, 0.9285], ["O", 0.5194, 0.3529, 0.7368], ["Ca", 0.1802, 0.0267, 0.7526], ["O", 0.1615, 0.3002, 0.963], ["Si", 0.1515, 0.5589, 0.6785], ["Ca", 0.4958, 0.6042, 0.9212]]}, "structure_after_r2scan": {"lattice_angstrom": [[9.567, 5.524, 0.0], [-9.567, 5.524, 0.0], [0.0, 0.0, 48.713]], "sites_fractional": [["Ga", 0.0023, 0.5021, 0.5735], ["Ga", 0.1755, 0.8421, 0.5775], ["Ga", 0.0, 0.9988, 0.5806], ["Ga", 0.1642, 0.3347, 0.5725], ["Ga", 0.3303, 0.6701, 0.5753], ["Ga", 0.3346, 0.1705, 0.5747], ["Ga", 0.4884, 0.5002, 0.5784], ["Ga", 0.6668, 0.8276, 0.5803], ["Ga", 0.5081, 0.0082, 0.5776], ["Ga", 0.6676, 0.3388, 0.5746], ["Ga", 0.837, 0.6694, 0.5743], ["Ga", 0.831, 0.1678, 0.5762], ["N", 0.1674, 0.6743, 0.5624], ["N", 0.3398, 0.0049, 0.5627], ["N", 0.1643, 0.1652, 0.5634], ["N", 0.3309, 0.5039, 0.5614], ["N", 0.5043, 0.8369, 0.5654], ["N", 0.4992, 0.3402, 0.5633], ["N", 0.6635, 0.6637, 0.5644], ["N", 0.8312, 0.9973, 0.5656], ["N", 0.6684, 0.1706, 0.562], ["N", 0.8345, 0.503, 0.5608], ["N", 0.0062, 0.8391, 0.564], ["N", 0.9957, 0.3313, 0.5616], ["Ga", 0.167, 0.6685, 0.5225], ["Ga", 0.3345, 0.0001, 0.5229], ["Ga", 0.1655, 0.165, 0.523], ["Ga", 0.334, 0.5009, 0.5221], ["Ga", 0.5017, 0.8346, 0.5239], ["Ga", 0.5001, 0.3351, 0.523], ["Ga", 0.6654, 0.666, 0.5237], ["Ga", 0.8331, 0.9989, 0.5243], ["Ga", 0.6668, 0.1668, 0.5225], ["Ga", 0.8332, 0.5003, 0.5218], ["Ga", 0.0019, 0.8351, 0.5235], ["Ga", 0.9985, 0.3325, 0.522], ["N", 0.0, 0.5, 0.5095], ["N", 0.1667, 0.8333, 0.5095], ["N", 0.0, 0.0, 0.5095], ["N", 0.1667, 0.3333, 0.5095], ["N", 0.3333, 0.6667, 0.5095], ["N", 0.3333, 0.1667, 0.5095], ["N", 0.5, 0.5, 0.5095], ["N", 0.6667, 0.8333, 0.5095], ["N", 0.5, 0.0, 0.5095], ["N", 0.6667, 0.3333, 0.5095], ["N", 0.8333, 0.6667, 0.5095], ["N", 0.8333, 0.1667, 0.5095], ["Ga", 0.0, 0.5, 0.4693], ["Ga", 0.1667, 0.8333, 0.4693], ["Ga", 0.0, 0.0, 0.4693], ["Ga", 0.1667, 0.3333, 0.4693], ["Ga", 0.3333, 0.6667, 0.4693], ["Ga", 0.3333, 0.1667, 0.4693], ["Ga", 0.5, 0.5, 0.4693], ["Ga", 0.6667, 0.8333, 0.4693], ["Ga", 0.5, 0.0, 0.4693], ["Ga", 0.6667, 0.3333, 0.4693], ["Ga", 0.8333, 0.6667, 0.4693], ["Ga", 0.8333, 0.1667, 0.4693], ["N", 0.1667, 0.6667, 0.4562], ["N", 0.3333, 1.0, 0.4562], ["N", 0.1667, 0.1667, 0.4562], ["N", 0.3333, 0.5, 0.4562], ["N", 0.5, 0.8333, 0.4562], ["N", 0.5, 0.3333, 0.4562], ["N", 0.6667, 0.6667, 0.4562], ["N", 0.8333, 1.0, 0.4562], ["N", 0.6667, 0.1667, 0.4562], ["N", 0.8333, 0.5, 0.4562], ["N", 0.0, 0.8333, 0.4562], ["N", 1.0, 0.3333, 0.4562], ["Ga", 0.1667, 0.6667, 0.416], ["Ga", 0.3333, 1.0, 0.416], ["Ga", 0.1667, 0.1667, 0.416], ["Ga", 0.3333, 0.5, 0.416], ["Ga", 0.5, 0.8333, 0.416], ["Ga", 0.5, 0.3333, 0.416], ["Ga", 0.6667, 0.6667, 0.416], ["Ga", 0.8333, 1.0, 0.416], ["Ga", 0.6667, 0.1667, 0.416], ["Ga", 0.8333, 0.5, 0.416], ["Ga", 0.0, 0.8333, 0.416], ["Ga", 1.0, 0.3333, 0.416], ["N", 0.0, 0.5, 0.4029], ["N", 0.1667, 0.8333, 0.4029], ["N", 0.0, 0.0, 0.4029], ["N", 0.1667, 0.3333, 0.4029], ["N", 0.3333, 0.6667, 0.4029], ["N", 0.3333, 0.1667, 0.4029], ["N", 0.5, 0.5, 0.4029], ["N", 0.6667, 0.8333, 0.4029], ["N", 0.5, 0.0, 0.4029], ["N", 0.6667, 0.3333, 0.4029], ["N", 0.8333, 0.6667, 0.4029], ["N", 0.8333, 0.1667, 0.4029], ["Ga", 0.0, 0.5, 0.3627], ["Ga", 0.1667, 0.8333, 0.3627], ["Ga", 0.0, 0.0, 0.3627], ["Ga", 0.1667, 0.3333, 0.3627], ["Ga", 0.3333, 0.6667, 0.3627], ["Ga", 0.3333, 0.1667, 0.3627], ["Ga", 0.5, 0.5, 0.3627], ["Ga", 0.6667, 0.8333, 0.3627], ["Ga", 0.5, 0.0, 0.3627], ["Ga", 0.6667, 0.3333, 0.3627], ["Ga", 0.8333, 0.6667, 0.3627], ["Ga", 0.8333, 0.1667, 0.3627], ["N", 0.1667, 0.6667, 0.3496], ["N", 0.3333, 1.0, 0.3496], ["N", 0.1667, 0.1667, 0.3496], ["N", 0.3333, 0.5, 0.3496], ["N", 0.5, 0.8333, 0.3496], ["N", 0.5, 0.3333, 0.3496], ["N", 0.6667, 0.6667, 0.3496], ["N", 0.8333, 1.0, 0.3496], ["N", 0.6667, 0.1667, 0.3496], ["N", 0.8333, 0.5, 0.3496], ["N", 0.0, 0.8333, 0.3496], ["N", 1.0, 0.3333, 0.3496], ["H", 0.3333, 1.0, 0.3286], ["H", 0.1667, 0.1667, 0.3286], ["H", 0.3333, 0.5, 0.3286], ["H", 0.5, 0.8333, 0.3286], ["H", 0.6667, 0.6667, 0.3286], ["H", 0.6667, 0.1667, 0.3286], ["H", 0.8333, 0.5, 0.3286], ["H", 0.0, 0.8333, 0.3286], ["H", 1.0, 0.3333, 0.3286], ["Ga", 0.0085, 0.492, 0.9962], ["Ga", 0.1819, 0.824, 0.9984], ["Ga", 0.9968, 0.9894, 0.997], ["Ga", 0.1572, 0.323, 0.9984], ["Ga", 0.3251, 0.6767, 0.9994], ["Ga", 0.3358, 0.1657, 0.007], ["Ga", 0.4971, 0.5042, 0.0002], ["Ga", 0.6667, 0.8502, 0.9994], ["Ga", 0.5146, 0.993, 0.9989], ["Ga", 0.6662, 0.3306, 0.0017], ["Ga", 0.8332, 0.6614, 0.9976], ["Ga", 0.8119, 0.1447, 0.0002], ["N", 0.1554, 0.6526, 0.0153], ["N", 0.3423, 0.0002, 0.0118], ["N", 0.1646, 0.1597, 0.0123], ["N", 0.3256, 0.4996, 0.0102], ["N", 0.4935, 0.8233, 0.0155], ["N", 0.4999, 0.3377, 0.014], ["N", 0.6693, 0.6732, 0.0108], ["N", 0.841, 0.9971, 0.0148], ["N", 0.6625, 0.1683, 0.0152], ["N", 0.8384, 0.4976, 0.0113], ["N", 0.0079, 0.8259, 0.0101], ["N", 0.9883, 0.3202, 0.0115], ["Ga", 0.1647, 0.6641, 0.0539], ["Ga", 0.3348, 0.9977, 0.0533], ["Ga", 0.1635, 0.1654, 0.0533], ["Ga", 0.3317, 0.5009, 0.052], ["Ga", 0.4993, 0.8317, 0.0542], ["Ga", 0.5018, 0.3355, 0.0543], ["Ga", 0.6683, 0.6694, 0.0521], ["Ga", 0.8345, 0.9998, 0.0537], ["Ga", 0.6664, 0.1668, 0.0541], ["Ga", 0.8364, 0.5008, 0.0521], ["Ga", 0.0011, 0.832, 0.0515], ["Ga", 0.9972, 0.3323, 0.0521], ["N", 0.0, 0.5, 0.0665], ["N", 0.1667, 0.8333, 0.0665], ["N", 0.0, 0.0, 0.0665], ["N", 0.1667, 0.3333, 0.0665], ["N", 0.3333, 0.6667, 0.0665], ["N", 0.3333, 0.1667, 0.0665], ["N", 0.5, 0.5, 0.0665], ["N", 0.6667, 0.8333, 0.0665], ["N", 0.5, 0.0, 0.0665], ["N", 0.6667, 0.3333, 0.0665], ["N", 0.8333, 0.6667, 0.0665], ["N", 0.8333, 0.1667, 0.0665], ["Ga", 0.0, 0.5, 0.1066], ["Ga", 0.1667, 0.8333, 0.1066], ["Ga", 0.0, 0.0, 0.1066], ["Ga", 0.1667, 0.3333, 0.1066], ["Ga", 0.3333, 0.6667, 0.1066], ["Ga", 0.3333, 0.1667, 0.1066], ["Ga", 0.5, 0.5, 0.1066], ["Ga", 0.6667, 0.8333, 0.1066], ["Ga", 0.5, 0.0, 0.1066], ["Ga", 0.6667, 0.3333, 0.1066], ["Ga", 0.8333, 0.6667, 0.1066], ["Ga", 0.8333, 0.1667, 0.1066], ["N", 0.1667, 0.6667, 0.1198], ["N", 0.3333, 1.0, 0.1198], ["N", 0.1667, 0.1667, 0.1198], ["N", 0.3333, 0.5, 0.1198], ["N", 0.5, 0.8333, 0.1198], ["N", 0.5, 0.3333, 0.1198], ["N", 0.6667, 0.6667, 0.1198], ["N", 0.8333, 1.0, 0.1198], ["N", 0.6667, 0.1667, 0.1198], ["N", 0.8333, 0.5, 0.1198], ["N", 0.0, 0.8333, 0.1198], ["N", 1.0, 0.3333, 0.1198], ["Ga", 0.1667, 0.6667, 0.1599], ["Ga", 0.3333, 1.0, 0.1599], ["Ga", 0.1667, 0.1667, 0.1599], ["Ga", 0.3333, 0.5, 0.1599], ["Ga", 0.5, 0.8333, 0.1599], ["Ga", 0.5, 0.3333, 0.1599], ["Ga", 0.6667, 0.6667, 0.1599], ["Ga", 0.8333, 1.0, 0.1599], ["Ga", 0.6667, 0.1667, 0.1599], ["Ga", 0.8333, 0.5, 0.1599], ["Ga", 0.0, 0.8333, 0.1599], ["Ga", 1.0, 0.3333, 0.1599], ["N", 0.0, 0.5, 0.1731], ["N", 0.1667, 0.8333, 0.1731], ["N", 0.0, 0.0, 0.1731], ["N", 0.1667, 0.3333, 0.1731], ["N", 0.3333, 0.6667, 0.1731], ["N", 0.3333, 0.1667, 0.1731], ["N", 0.5, 0.5, 0.1731], ["N", 0.6667, 0.8333, 0.1731], ["N", 0.5, 0.0, 0.1731], ["N", 0.6667, 0.3333, 0.1731], ["N", 0.8333, 0.6667, 0.1731], ["N", 0.8333, 0.1667, 0.1731], ["Ga", 0.0, 0.5, 0.2133], ["Ga", 0.1667, 0.8333, 0.2133], ["Ga", 0.0, 0.0, 0.2133], ["Ga", 0.1667, 0.3333, 0.2133], ["Ga", 0.3333, 0.6667, 0.2133], ["Ga", 0.3333, 0.1667, 0.2133], ["Ga", 0.5, 0.5, 0.2133], ["Ga", 0.6667, 0.8333, 0.2133], ["Ga", 0.5, 0.0, 0.2133], ["Ga", 0.6667, 0.3333, 0.2133], ["Ga", 0.8333, 0.6667, 0.2133], ["Ga", 0.8333, 0.1667, 0.2133], ["N", 0.1667, 0.6667, 0.2264], ["N", 0.3333, 1.0, 0.2264], ["N", 0.1667, 0.1667, 0.2264], ["N", 0.3333, 0.5, 0.2264], ["N", 0.5, 0.8333, 0.2264], ["N", 0.5, 0.3333, 0.2264], ["N", 0.6667, 0.6667, 0.2264], ["N", 0.8333, 1.0, 0.2264], ["N", 0.6667, 0.1667, 0.2264], ["N", 0.8333, 0.5, 0.2264], ["N", 0.0, 0.8333, 0.2264], ["N", 1.0, 0.3333, 0.2264], ["H", 0.3333, 1.0, 0.2473], ["H", 0.1667, 0.1667, 0.2473], ["H", 0.3333, 0.5, 0.2473], ["H", 0.5, 0.8333, 0.2473], ["H", 0.6667, 0.6667, 0.2473], ["H", 0.6667, 0.1667, 0.2473], ["H", 0.8333, 0.5, 0.2473], ["H", 0.0, 0.8333, 0.2473], ["H", 1.0, 0.3333, 0.2473], ["N", 0.1212, 0.5956, 0.8556], ["O", 0.78, 0.197, 0.7198], ["Ca", 0.0235, 0.8231, 0.645], ["O", 0.6262, 0.456, 0.847], ["Ca", 0.4827, 0.9328, 0.9295], ["Ca", 0.5296, 0.2664, 0.8842], ["Si", 0.0958, 0.3679, 0.9385], ["O", 0.6878, 0.0651, 0.9075], ["N", 0.7908, 0.9507, 0.7214], ["O", 0.8087, 0.1675, 0.6151], ["Ca", 0.6952, 0.8845, 0.6742], ["Ca", 0.8833, 0.4872, 0.9236], ["N", 0.6824, 0.4146, 0.6938], ["Ca", 0.2741, 0.5617, 0.8808], ["Si", 0.9423, 0.2812, 0.7096], ["O", 0.8903, 0.6567, 0.8891], ["Ca", 0.8409, 0.7778, 0.8082], ["Si", 0.0981, 0.4744, 0.8318], ["O", 0.0391, 0.825, 0.7849], ["Ca", 0.8739, 0.497, 0.8554], ["N", 0.3539, 0.8142, 0.7792], ["Si", 0.3696, 0.3719, 0.7252], ["Si", 0.8509, 0.5059, 0.6207], ["N", 0.0336, 0.9328, 0.8774], ["Si", 0.4222, 0.9866, 0.8596], ["Si", 0.4872, 0.229, 0.763], ["N", 0.9611, 0.4232, 0.691], ["N", 0.5616, 0.9629, 0.697], ["O", 0.7831, 0.3267, 0.8885], ["Ca", 0.6195, 0.2863, 0.8153], ["Ca", 0.3022, 0.2987, 0.8255], ["O", 0.5124, 0.4879, 0.9625], ["Si", 0.1065, 0.1368, 0.6939], ["N", 0.3193, 0.4438, 0.7511], ["O", 0.6427, 0.327, 0.9638], ["Si", 0.1886, 0.6807, 0.9441], ["O", 0.094, 0.2053, 0.7781], ["Si", 0.156, 0.2965, 0.7507], ["Ca", 0.1622, 0.7879, 0.8867], ["O", 0.2278, 0.4165, 0.9169], ["Si", 0.4476, 0.9516, 0.7604], ["O", 0.8713, 0.5303, 0.6536], ["Ca", 0.4134, 0.315, 0.6491], ["N", 0.6989, 0.3523, 0.6132], ["Ca", 0.7939, 0.4351, 0.739], ["O", 0.4666, 0.8648, 0.8543], ["O", 0.9625, 0.8402, 0.7374], ["O", 0.5476, 0.6076, 0.8166], ["O", 0.1483, 0.6934, 0.6687], ["O", 0.9861, 0.4992, 0.6106], ["N", 0.7616, 0.7132, 0.6955], ["N", 0.4037, 0.0669, 0.7484], ["O", 0.9506, 0.9485, 0.9613], ["O", 0.6243, 0.5528, 0.6527], ["O", 0.7248, 0.2449, 0.6595], ["Si", 0.2723, 0.5005, 0.6246], ["Si", 0.9507, 0.7235, 0.7595], ["Ca", 0.153, 0.759, 0.8154], ["O", 0.1055, 0.0672, 0.8266], ["Si", 0.8058, 0.4027, 0.6752], ["O", 0.8617, 0.6535, 0.6115], ["Si", 0.823, 0.2053, 0.895], ["O", 0.8727, 0.1404, 0.869], ["Ca", 0.2076, 0.6009, 0.7557], ["N", 0.9501, 0.2632, 0.9197], ["O", 0.4792, 0.568, 0.8703], ["N", 0.2018, 0.2156, 0.7234], ["O", 0.545, 0.1392, 0.8491], ["N", 0.2194, 0.4771, 0.6588], ["O", 0.1912, 0.5527, 0.8042], ["Ca", 0.0208, 0.1853, 0.6387], ["O", 0.9531, 0.7209, 0.8379], ["O", 0.6082, 0.9917, 0.7537], ["Ca", 0.0965, 0.2011, 0.8876], ["O", 0.2932, 0.6457, 0.6123], ["O", 0.3753, 0.0596, 0.6594], ["N", 0.2937, 0.7912, 0.9699], ["O", 0.9994, 0.9932, 0.618], ["O", 0.1524, 0.3659, 0.8441], ["Ca", 0.8166, 0.0229, 0.9405], ["Si", 0.5568, 0.6401, 0.6364], ["Si", 0.8671, 0.8582, 0.7136], ["N", 0.6593, 0.9964, 0.9739], ["Si", 0.6473, 0.5495, 0.6869], ["O", 0.693, 0.8054, 0.9184], ["N", 0.4312, 0.5031, 0.6174], ["O", 0.9897, 0.1926, 0.6898], ["Si", 0.1706, 0.0255, 0.8539], ["N", 0.0845, 0.5062, 0.956], ["O", 0.0037, 0.9648, 0.6916], ["Ca", 0.383, 0.8409, 0.6634], ["O", 0.0057, 0.6203, 0.7497], ["N", 0.4168, 0.2592, 0.7908], ["Si", 0.3666, 0.0424, 0.6263], ["Si", 0.9031, 0.7722, 0.8657], ["O", 0.6592, 0.7802, 0.6185], ["N", 0.2609, 0.941, 0.8463], ["Ca", 0.5169, 0.1426, 0.699], ["N", 0.5244, 0.0543, 0.617], ["Ca", 0.4164, 0.7233, 0.816], ["Si", 0.366, 0.5585, 0.6816], ["Si", 0.6367, 0.4605, 0.9515], ["O", 0.2621, 0.5896, 0.7028], ["O", 0.2955, 0.7049, 0.9182], ["O", 0.6529, 0.2889, 0.7693], ["Si", 0.6794, 0.0102, 0.7227], ["O", 0.3511, 0.1698, 0.6128], ["O", 0.1566, 0.354, 0.61], ["O", 0.7852, 0.6287, 0.7695], ["O", 0.0419, 0.3378, 0.7371], ["Ca", 0.5362, 0.5078, 0.7752], ["N", 0.7479, 0.7541, 0.854], ["O", 0.4048, 0.0019, 0.8933], ["Si", 0.686, 0.2008, 0.6261], ["O", 0.9312, 0.3709, 0.8237], ["N", 0.487, 0.6911, 0.6623], ["O", 0.0747, 0.7209, 0.9321], ["Ca", 0.9653, 0.181, 0.8224], ["O", 0.2787, 0.1851, 0.8672], ["O", 0.7904, 0.6012, 0.9594], ["N", 0.4488, 0.4716, 0.696], ["O", 0.6225, 0.448, 0.9187], ["O", 0.2287, 0.8928, 0.6161], ["O", 0.1966, 0.1877, 0.6665], ["Ca", 0.6791, 0.8998, 0.8768], ["Si", 0.6022, 0.5935, 0.8481], ["Ca", 0.9043, 0.7944, 0.9281], ["O", 0.4916, 0.3394, 0.7373], ["Ca", 0.1861, 0.0536, 0.7736], ["O", 0.1129, 0.2746, 0.9626], ["Si", 0.1319, 0.5487, 0.6785], ["Ca", 0.5146, 0.5864, 0.9178]]}, "definitions": "The barrier for holes is the channel's valence edge less the insulator's, and that for electrons is the insulator's conduction edge less the channel's. By our own rule, the glass's valence edge passes over one filled level for every 20 anions, which in oxides usually puts it 0.2 to 0.7 eV under the highest, and with nitrogen can put it further. Its conduction edge passes over up to as many empty levels that are spread over fewer than ten atoms.", "run_times": ["r²SCAN and HSE06 on the channel's crystal (4 atoms): 11 s on 16 vCPUs (Intel Xeon).", "melt, quench and vibrations of the glass with PET-MAD, 6 runs (120 atoms): 1,123 to 2,894 s each on 4 vCPUs (AMD EPYC, Intel Xeon).", "r²SCAN relaxation of the glass in the DFT code, 6 runs (120 atoms): 176 to 477 s each on 16 vCPUs (Intel Xeon).", "levels of the glass in the DFT code, once with HSE06 and twice with dielectric-dependent PBE0, 6 runs (120 atoms): 323 to 515 s each on 16 vCPUs (Intel Xeon).", "melt and quench of the insulator on the channel with PET-MAD, 10 runs (300 atoms): 971 to 1,404 s each on 16 vCPUs (AMD EPYC, Intel Xeon).", "r²SCAN relaxation of the stack in the DFT code, 10 runs (390 atoms): 422 to 1,479 s each on 16 vCPUs (Intel Xeon)."]}